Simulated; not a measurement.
{"formula": "RbRhH4", "space_group": "P-1", "property": "effective masses", "method": {"name": "r²SCAN without spin–orbit coupling or phonons, as the bare bands' conductivity masses, averaged over each edge's carriers at 300 K", "program": "The DFT code and BoltzTraP2 26.3.1", "known_error": "We have no test on the edges of a gap that may lie between d levels, whose masses depend strongly on the functional."}, "notes": ["A carrier's mass is the harmonic mean over directions.", "The distance to the next band is the least at one k-point, among the states within 0.1 eV of the edge.", "Values are capped at 50 mₑ. A heavier mass is only rough, and the interpolation's noise can make it far too light.", "Coordinates of k are in the reciprocal axes of the conventional cell.", "The remaining notes are on the crystal's structure and ground state.", "The gap in r²SCAN is typically 20 to 30% too narrow, by our tests."], "caution": "Some of these results are doubtful; see the notes after them.", "structure": {"cell": {"a": 4.764, "b": 6.026, "c": 6.759, "alpha": 111.77, "beta": 110.56, "gamma": 91.23}, "sites": [["Rb", "2i", 0.0835, 0.1788, 0.3424], ["Rh", "2i", 0.3014, 0.5878, 0.0971], ["H", "2i", -0.0215, 0.7041, 0.0309], ["H", "2i", 0.2675, 0.6624, 0.3359], ["H", "2i", 0.3701, 0.5239, 0.8233], ["H", "2i", 0.481, 0.1613, 0.7871]], "relaxed_in": "r²SCAN", "starting_structure": "a calculated one from the Alexandria database"}, "values": {"electron_mass_mₑ": 1.0, "electron_masses_by_direction_mₑ": {"at 14° from a": 0.55, "at 13° from [011]": 1.5, "at 11° from [1−11]": 2.2}, "electron_density_of_states_mass_mₑ": 1.9, "effective_density_of_conduction_states_at_300_K_per_cm3": 6.4e+19, "conduction_bottom_at": "near k = (0.32, −0.43, 0.21)", "distance_to_the_next_conduction_band_eV": 0.82, "hole_mass_mₑ": 1.7, "hole_masses_by_direction_mₑ": {"along a": 0.58, "at 16° from the normal to the ab plane": 18, "at 8° from the normal to the ac plane": "over 50"}, "hole_density_of_states_mass_mₑ": 9.3, "effective_density_of_valence_states_at_300_K_per_cm3": 7.2e+20, "valence_top_at": "near k = (0.4, 0.19, 0.04)", "distance_to_the_next_valence_band_eV": 0.07}, "ground_state": {"method": "r²SCAN", "program": "dft", "energy_above_hull_meV_per_atom": 27, "magnetic_order": "none"}, "notes_on_the_results": {"notes": ["Holes, whose edge lies at a point near k = (0.4, 0.19, 0.04): 0.58 mₑ along a, 18.3 at 16° from the normal to the ab plane and 83 at 8° from the normal to the ac plane, with a harmonic mean of 1.68. Their density-of-states mass, with all bands and valleys, is 9.34 mₑ. At the edge's own wavevector, the next band lies 0.39 eV lower. Among the states within 0.1 eV of the edge, that vertical distance falls to about 0.07 eV.", "The gap of these bands, 1.29 eV, is well under HSE06's with spin–orbit coupling, 2.41, but HSE06 can overstate the gaps of such compounds, so either may be the nearer.", "The interpolation failed our checks on a uniform k-mesh of 336 points, so these masses are from one of 960, with any finer points near the band edges.", "The remaining notes are on the crystal's structure and ground state.", "The crystal's relaxation moved far from the starting structure."]}, "run_times": {"this_property": ["r²SCAN single point with band energies, 10 runs (12 atoms, 64 k-points): from 7 s (bands at 170 k-points) to 13 s (bands at 320 k-points) on 16 vCPUs, summing to 97 s.", "r²SCAN single point with band energies, 2 runs (12 atoms, 64 k-points, bands at 2 k-points): 9 to 18 s each on 4 vCPUs (Intel Xeon).", "BoltzTraP2, band interpolation and Boltzmann transport (12 atoms, 4 bands, 702 irreducible k-points): 13 s on 4 vCPUs (Intel Xeon).", "BoltzTraP2, band interpolation and Boltzmann transport (12 atoms, 4 bands, 1,989 irreducible k-points): 68 s on 32 vCPUs (Intel Xeon).", "Together these used 65 vCPU-minutes."]}}